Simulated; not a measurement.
{"formula": "LaTaVGe2", "space_group": "I-4m2", "property": "altermagnetism and spin splitting", "method": {"name": "r²SCAN", "program": "dft", "known_error": "Its classing of a given order agreed with a second analysis for all 137 antiferromagnets in our tests, so it is as sure as the calculated order and structure."}, "notes": ["In the calculated order, spins are opposed in all of the V–V pairs at 4.08 Å and in none at 5.77 Å. The real crystal's pattern can be another.", "The values leave out spin–orbit coupling."], "caution": "The crystal's structure or ground state is in some doubt; see the notes after the results.", "values": {"is_altermagnet": false, "largest_spin_moment_within_a_sphere_μB": 1.12}, "structure": {"cell": {"a": 4.081, "c": 12.009}, "sites": [["La", "2a", 0, 0, 0], ["Ta", "2c", 0, 0.5, 0.25], ["V", "2d", 0, 0.5, 0.75], ["Ge", "4e", 0, 0, 0.3872]], "relaxed_in": "r²SCAN", "starting_structure": "a calculated one from the Alexandria database"}, "ground_state": {"method": "r²SCAN", "program": "dft", "energy_above_hull_meV_per_atom": 90, "magnetic_order": "antiferromagnetic"}, "notes_on_the_results": {"notes": ["It isn't an altermagnet, since a translation takes one spin's atoms to the other's, which makes the two spins' bands the same at every k-point. None of the orders that were searched is one.", "The remaining notes are on the crystal's structure and ground state.", "Only some starts reach its moments, and DFT often gives such a metal moments that the real one lacks, so this one's may not be real."]}}